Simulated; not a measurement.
{"formula": "Cs2U2PuS6", "space_group": "C2/m", "property": "magnetic ordering temperature, exchange couplings and magnons", "method": {"name": "r²SCAN+rVV10 fit to collinear orders' energies, with a classical Monte Carlo", "program": "The DFT code and UppASD 6.0.2", "known_error": "Our tests had too few crystals with such spins to give its error."}, "notes": ["These values belong to the calculated collinear order, which may well not be the real one, and another order would have others.", "Because of the f moments of Pu and U, none of the figures below is given as a value.", "The Curie–Weiss temperature is much rougher than an ordering temperature, and can have the wrong sign where couplings compete.", "The remaining notes are on the crystal's structure and ground state.", "A partly filled 5f shell has several states in r²SCAN, and a calculation can end in one that is up to 0.1 eV per atom above the lowest, with another gap and another ranking of the magnetic orders.", "The ground state's moments on uranium and plutonium are the spins alone, without the orbital moments that spin–orbit coupling brings. The real moments on uranium and plutonium, and their order, may be quite different, or they may vanish.", "r²SCAN puts the filled 5f levels of uranium and plutonium too high and the empty ones too low, so the real gap may be much wider than r²SCAN's.", "r²SCAN+rVV10 can choose the wrong magnetic order, or give one to a crystal that really has none."], "caution": "Some of these results are doubtful; see the notes after them.", "structure": {"cell": {"a": 7.152, "b": 12.314, "c": 8.468, "beta": 106.34}, "sites": [["Cs", "4g", 0, 0.1654, 0], ["U", "4h", 0, 0.334, 0.5], ["Pu", "2c", 0, 0, 0.5], ["S", "4i", 0.2773, 0, 0.3228], ["S", "8j", 0.2238, 0.1702, 0.6792]], "relaxed_in": "r²SCAN+rVV10", "starting_structure": "a calculated one from the Alexandria database"}, "values": {"neel_temperature_K": null}, "ground_state": {"method": "r²SCAN+rVV10", "program": "dft", "energy_above_hull_meV_per_atom": 11, "magnetic_order": "antiferromagnetic", "kind_of_order_is_decided_in_this_method": false}, "notes_on_the_results": {"notes": ["The couplings are from the energies of collinear orders, with the relaxed crystal held. 21 runs were made, in cells of up to 22 atoms, of which 2 are left out, for moments that changed their sizes or directions. The k-meshes have 24 to 48 points.", "They are fitted to E = −Σ J e·e over pairs of unit vectors, so a positive J favours parallel spins. There are 11 couplings, out to 8.5 Å, which take in those of longer bonds. Of the couplings, 2 are too small to tell from none, and taken as none. The fit has no separate term for 2 bonds within that reach, the shortest at 8.24 Å, so their couplings are either missing or taken in by others. The fit misses the energies by 2.5 meV per spin, where those energies span 110 meV per spin. With only 8 of the couplings it misses by 6.2, so the others may be standing in for something else, and the results are rough. The spins are U 2.5 and Pu 5.1 μB, by the orders' net moments. Spin–orbit coupling is left out, and the functional describes the f moments of Pu and U badly, so what follows may be far from the truth. One of the orders lies 75 meV per spin below the calculated order.", "The chief couplings in meV, each with the first atom's number of such neighbours and how their spins lie: U–U +43.9 (1 at 4.09 Å, parallel), +38.8 (2 at 4.13 Å, opposed), −6.6 (4 at 7.12 Å, opposed), −9.8 (2 at 7.15 Å, parallel), −15.6 (1 at 8.23 Å, parallel); U–Pu +29.9 (1 at 4.12 Å, parallel), +14.8 (2 at 4.12 Å, opposed), −4.3 (1 at 8.20 Å, parallel); Pu–Pu −13.6 (2 at 7.15 Å, parallel).", "All of one atom's couplings add up to: U −46.6, Pu −35.1 meV. In such a sum each counts as positive where it favours this order. In the model, parallel spins lie 74 meV per spin below this order, with the structure held.", "Cooled in UppASD, the model ends in a spiral or canted state, 74 meV per spin below this order. In that state the U–Pu pairs at 4.12 Å that are opposed in this order have a mean cosine of +0.88, and the U–U pairs at 4.13 Å that are opposed in this order have a mean cosine of +0.86.", "In a classical Monte Carlo (UppASD) the cooled state orders at 35 K, against 419 K in mean field. That state isn't the collinear order that was calculated. In one direction its order has next to no stiffness, since its layers or chains are hardly coupled or since couplings cancel, and a lone layer or chain of such spins never quite orders. So the Monte Carlo's figure is only an estimate: the temperature at which the order spreads across the finite sample that was simulated, or across one of its layers. Whether and where the real crystal orders would depend on its anisotropy and on quantum fluctuations, which are left out. The Curie–Weiss temperature is +286 K for these classical spins.", "With the same couplings, quantum spins that all had one S would have mean-field and Curie–Weiss temperatures (S + 1)/S times as large as these classical ones. But the model's moments differ in size, and if the real spins do too, no such factor holds.", "The remaining notes are on the crystal's structure and ground state.", "The magnetic order is undecided, since the runs disagree on how the lowest states rank.", "Against the structure on which the magnetic orders were first compared, the lowest one's relaxation strains the crystal by up to 1.4%."]}, "run_times": {"this_property": ["r²SCAN+rVV10 single point, 21 runs (spin-polarised): from 86 s (11 atoms, 48 k-points) to 62 min (22 atoms, 32 k-points) on 16 vCPUs, summing to 5.7 h.", "r²SCAN+rVV10 single point, with its SCF unconverged, 2 runs (22 atoms, 32 k-points, spin-polarised): 61 to 67 min each on 16 vCPUs (Intel Xeon).", "UppASD, classical Heisenberg Monte Carlo temperature scan with the model's ground state (6 spins and 38 couplings per cell, supercells of some thousands of spins): 2.0 min on 16 vCPUs (AMD EPYC).", "Together these used 126 vCPU-hours."]}}